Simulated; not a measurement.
{"fragment": "Rh(Me-amd)(CO)2", "formula": "RhC6H9N2O2", "covered_by": "Si*, 16 in the cell, or 10.2 a nm²", "abbreviations": {"Me-amd": "N,N'-dimethylacetamidinate, C4H9N2"}, "face": "Rh(111)", "about": "Part of a network of reactions for the thermal atomic layer deposition of Rh on itself. The slab was cut from the crystal at rev-vdW-DF2's lattice (a = 3.811 Å), and is 6.6 Å thick, with its lowest 50% of atoms held. In rev-vdW-DF2's tests of this slab with Cl, CO and an adatom, a finer k-mesh than the energies' moved an energy of adsorption by up to 0.01 eV (0.6%), a wider cell (where the site was the same) by 0.04 eV (2.1%), and more held layers by 0.06 eV (3.0%), where the percentages are of those energies' mean size. The clean slab has no moment in rev-vdW-DF2, but r²SCAN+rVV10 has a magnetic state that is 3 meV an atom lower, which isn't used.", "method": "Plane-wave PAW DFT in our DFT code. rev-vdW-DF2 made the structures and vibrations, from starts that learned potentials proposed, and r²SCAN+rVV10, optB88-vdW and RPBE are single points on those structures. optB88-vdW is close kin to rev-vdW-DF2, so their agreement shows little. RPBE has no dispersion, so it binds large fragments too weakly, to the slab and to each other. A star marks what is adsorbed. Energies are electronic, with no zero-point energy unless they say so. PET-MAD ran with D3 dispersion. The slab is Rh100, with its lowest 50 atoms held, in a cell of 1.57 nm² by 27.5 Å, with a dipole correction. Its k-mesh is 2×2 shifted for structures and 3×3 for energies, which are extrapolated from a Gaussian smearing of 0.2 eV. Each energy had a search for lower electronic states. rev-vdW-DF2's also tested for a magnet, and the other methods have spin only where it found one. In a bond or a structure the slab's atoms are marked (s) and the layer's (l), and z is from the slab's highest atom under the layer alone. Atoms count as bonded within 1.22 times the sum of their covalent radii plus 0.1 Å, and hollows of different stacking aren't told apart. Wavenumbers are with the slab held still, so by the reduced mass the stretch of a bond to one of its atoms is too low, by up to about half where that atom is much the lighter. The layer is held still too, so the stretch of a heavy atom's bond to one of its light atoms can be several times too low. The layer serves as the surface. Its atoms stay near their places in the lowest arrangement found in which all touch the slab, and none of the slab's moves by over about 1.8 Å. Each energy is taken against that layer alone. Whatever the equation names is added to the whole layer. Whether such a layer would form, or last at a process's temperature, isn't tested here.", "the_layer_alone_in_rev-vdW-DF2": {"copies_by_their_bonds": {"Si to 3 Rh": 16}, "contacts_of_bonding_length_between_copies": {"Si–Si": 19}}, "known_errors": ["Against 9 binding energies of H, O and small molecules on Ru, Rh and Ir, derived from measurements, the mean absolute error was 0.33 eV (29% of the mean size) in rev-vdW-DF2, 0.49 (43%) in r²SCAN+rVV10, 0.33 (29%) in optB88-vdW and 0.29 (25%) in RPBE. In rev-vdW-DF2, all of them were too strong. RPBE's error is mostly that of NH₃ and two alkanes, which it binds too weakly or not at all. In rev-vdW-DF2, 7 differences between them of over 0.2 eV (0.61 on average) were 25% off, and 100% had the right sign. So rev-vdW-DF2 missed our pass mark (0.2 eV and 25%, with differences under 50% off and 85% right in sign). Trends between faces are barely tested. No measured case had a halogen, a precursor or a large ligand, or was on Mo or a compound.", "In all 26 whole reactions that were checked against tabulated enthalpies (of metal halides, carbonyls and RuO₄), all four methods put the way from the gaseous precursor to the film too far uphill, by a mean 1.6 to 1.9 eV a molecule (47% to 57% of the mean size). Their spread doesn't show this error, and how it's shared among the steps is unknown.", "That check is of clean faces. Among spectators only two values were checked, water's binding among O on Ru and CO's barrier to burning among O on Rh (with 0.44 of a layer, against the measured 0.5), and the mean absolute error was 0.18 eV (20% of the mean size) in rev-vdW-DF2, 0.33 (37%) in r²SCAN+rVV10, 0.18 (21%) in optB88-vdW and 0.27 (30%) in RPBE. These are too few for a pass.", "A lower arrangement may exist. A fragment that is no step's reactant has seldom had such a start.", "Of 161 random states and tops on covered faces, a search twice as long from another seed found one lower by over 0.1 eV for 29 (18%), by 1.12 eV at most, and only a higher one for 25. It found one for 1 of the 2 that had none.", "In 14 random cases with no spin in the narrower cells, VASP's r²SCAN+rVV10 gave the saddles' heights over their two ends within 0.008 eV of this program's on average (1.0% of their mean size), and 0.04 eV at worst."], "search": "The learned potential PET-MAD relaxed 112 starts, and then 96 changes to the lowest. The starts brought the free molecule down onto the layer, and as that could bond its centre to the surface, 24 more were docked. Another learned potential relaxed the lowest again, with more starts. DFT relaxed 4 of the proposed structures.", "reaction": "Rh(Me-amd)(CO)2(g) → Rh(Me-amd)(CO)2*", "its_energy_eV": {"covered": {"rev-vdW-DF2": -3.46, "r²SCAN+rVV10": -4.17, "optB88-vdW": -3.47, "RPBE": -1.77, "range": "2.40 eV, 75% of their mean size (0.71 eV without RPBE)", "signs": "agree"}, "clean": {"rev-vdW-DF2": -3.56, "r²SCAN+rVV10": -4.22, "optB88-vdW": -3.51, "RPBE": -0.97}}, "rise_from_the_clean_face_eV": {"r²SCAN+rVV10": 0.05, "optB88-vdW": 0.04, "RPBE": -0.8, "signs": "differ, but only by RPBE's"}, "in_rev-vdW-DF2": {"bonded": "Rh to 3 Si; N to 1 Si", "bonded_on_the_clean_face": "Rh to 3 Rh; N to 1 Rh; C to 3 Rh; C to 1 Rh", "bonds_to_the_slab_Å": {"Rh1–Si(l)": [2.41, 2.43, 2.5], "N6–Si(l)": [1.78]}, "own_bonds_Å": {"C2–N6": 1.48, "N6–C7": 1.39, "C7–C8": 1.51, "Rh1–N12": 2.29, "C7–N12": 1.3, "N12–C13": 1.46, "Rh1–C17": 1.94, "C17–O18": 1.15, "Rh1–C19": 1.96, "C19–O20": 1.15}, "bader_charge_e": -0.92, "bader_charges_e": {"Rh1": -0.03, "C2": 0.29, "N6": -1.43, "C7": 1.02, "C8": 0.01, "N12": -1.1, "C13": 0.33, "C17": 0.98, "O18": -1.11, "C19": 0.98, "O20": -1.11}, "work_function_eV": {"the_layer_alone": 5.13, "with_it": 4.07}, "structure_Å": "Rh1 0.00 0.00 3.51; C2 -4.63 -1.23 3.90; H3 -5.08 -0.47 3.24; H4 -5.25 -2.14 3.81; H5 -4.67 -0.85 4.93; N6 -3.23 -1.44 3.49; C7 -2.41 -2.02 4.46; C8 -3.01 -3.15 5.26; H9 -3.06 -2.91 6.34; H10 -2.39 -4.05 5.14; H11 -4.01 -3.40 4.91; N12 -1.19 -1.61 4.63; C13 -0.33 -2.32 5.58; H14 0.39 -2.95 5.02; H15 0.25 -1.58 6.15; H16 -0.88 -2.95 6.28; C17 1.71 -0.60 4.19; O18 2.79 -0.87 4.49; C19 -0.38 1.55 4.65; O20 -0.60 2.46 5.30; Si(l) 1.30 0.87 1.67; Si(l) -1.49 0.92 1.74; Si(l) -0.03 -1.67 1.74; Si(l) -2.96 -1.50 1.74"}, "notes": ["Rh(Me-amd)(CO)2* is bound differently on the clean face (Rh to 3 Rh; N to 1 Rh; C to 3 Rh; C to 1 Rh), so the two faces' values are of unlike states."], "doubts": ["Some of these results are doubtful; see the notes after them."], "notes_on_the_results": {"doubts": ["Rh(Me-amd)(CO)2* moves an atom of the slab or the layer by 1.33 Å, so it doesn't simply lie on the face as that was cut.", "Rh(Me-amd)(CO)2* on the clean face has a ligand that touches its Rh only by another atom than the usual C, which is 2.60 Å away."]}, "run_times": ["a search for a fragment's layers with the learned potential PET-MAD (133 atoms): 6,800 s on 16 vCPUs (Intel Xeon).", "anneals by molecular dynamics, and relaxations with a learned potential, and not DFT (116 atoms): 136 s on one shared H100.", "relaxations with a learned potential, and not DFT, 2 runs (116 to 136 atoms): 2 to 30 s each on one shared H100.", "rev-vdW-DF2 relaxation of a slab in our DFT code, 9 runs (116 to 136 atoms): 105 to 1,061 s each on 16 vCPUs (AMD EPYC, Intel Xeon).", "rev-vdW-DF2 single point on a slab in our DFT code, with a search for lower electronic states, 3 runs (116 atoms): 72 to 1,750 s each on 16 vCPUs (AMD EPYC, Intel Xeon).", "a search for a fragment's poses with the learned potential PET-MAD (136 atoms): 2,853 s on 16 vCPUs (Intel Xeon).", "r²SCAN+rVV10 single point on a slab in our DFT code, with a search for lower electronic states, 2 runs (116 to 136 atoms): 1,183 to 1,257 s each on 16 vCPUs (Intel Xeon).", "optB88-vdW single point on a slab in our DFT code, with a search for lower electronic states, 2 runs (116 to 136 atoms): 137 to 141 s each on 16 vCPUs (AMD EPYC, Intel Xeon).", "RPBE single point on a slab in our DFT code, with a search for lower electronic states, 2 runs (116 to 136 atoms): 161 to 378 s each on 16 vCPUs (Intel Xeon).", "a run of our DFT code that needed more memory (136 atoms): 468 s on 16 vCPUs (Intel Xeon).", "rev-vdW-DF2 single point on a slab in our DFT code, with a search for lower electronic states (136 atoms): 565 s on 32 vCPUs (AMD EPYC).", "rev-vdW-DF2 force constants of an adsorbate by finite differences in our DFT code, 4 runs (136 atoms): 1,255 to 3,636 s each on 16 vCPUs (AMD EPYC, Intel Xeon)."]}